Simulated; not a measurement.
{"material": "amorphous Hf₅₂Y₃₇Ti₁₁ oxide", "family": "amorphous high-κ oxides", "design": {"base": "Hf", "second": "Ti", "second_percent": 11, "third": "Y", "third_percent": 37, "fourth": null, "fourth_percent": 0, "nitrogen": 0}, "nominal_atomic_percent": {"Hf": 18.47, "O": 64.48, "Ti": 3.91, "Y": 13.14}, "method": "One cell of this glass, which learned potentials quenched from the melt and DFT then relaxed. One cell's values scatter about the glass's. Springs kept the hot anions from pairing. So fast a quench leaves more disorder than a real glass has, and the composition may really crystallise or unmix. VASP then calculated the cells in r²SCAN+rVV10 at one k-point, without spin. A cell counts as relaxed if no force is over 0.15 eV/Å. A learned potential proposes how the ions follow a strain or a field, and directions in which it slides are pinned. That can leave one cell's modulus a fifth too high. The moduli are Voigt's averages, an upper bound. Neighbours are counted within 1.32 times the cation's usual distance to its three nearest anions, and their means are over the cations. The mean bond length averages each kind of bond's median. The formation energy is from the elements' crystals and molecules, whose runs had their own cutoff and k-meshes, with no correction. The electrons' responses are plain r²SCAN's. The spectrum is of independent electrons on a finer mesh, with the empty bands raised by HSE06's shift. Tauc's line is fitted where α is 30,000 to 200,000 per cm, and no gap is given where it ends well below the cells' lowest transitions. The index is at 633 nm, from ε∞ in a finite field, with that spectrum's dispersion.", "check_against_measurements": {"summary": "Against measurements on dense films and bulk glasses of oxides and oxynitrides, this method's mean error, and its root-mean-square error in a change, were: density 1% low and 5% (45 cases); Young's modulus 18% low and 21% (29 cases); index 1% high and 3% (34 cases); dielectric constant κ 3% low and 37% (76 cases); Tauc gap 13% low and 23% (31 cases, and 1 with no value). Over amorphous materials of all sorts, they were 1% high and 2% for 50 bond lengths, and 1% high and 13% for 53 coordination numbers. No formation energy or thermal conductivity was compared.", "properties": {"density": {"bar": "met", "least_change_taken_as_resolved": "12%"}, "Young's modulus": {"bar": "missed, with an error in a change of 21% (23% among films), against a bar of 11% and 64% for predicting no change", "least_change_taken_as_resolved": "26%"}, "refractive index": {"bar": "missed, with an error in a change of 4.1% among films, against a bar of 3.5% and 19% for predicting no change", "least_change_taken_as_resolved": "7%"}, "dielectric constant κ": {"bar": "missed, with an error in a change of 37% (45% among films), against a bar of 15% and 90% for predicting no change", "least_change_taken_as_resolved": "57%"}, "Tauc gap": {"bar": "missed, with an error in a change of 23%, against a bar of 9% and 39% for predicting no change", "least_change_taken_as_resolved": "26%"}, "mean bond length": {"bar": "missed, with an error in a change of 2.7% among films, against a bar of 2% and 22% for predicting no change", "least_change_taken_as_resolved": "4%"}, "mean coordination number": {"bar": "missed, with an error in a change of 13% (15% among films), against a bar of 10% and 69% for predicting no change", "least_change_taken_as_resolved": "17%"}}}, "atoms_in_the_cell": {"Hf": 19, "O": 67, "Ti": 4, "Y": 14}, "density_g_per_cm3": 7.39, "youngs_modulus_gpa": 156.863, "mean_coordination": 6.459, "mean_bond_length_angstrom": 2.177, "formation_energy_ev_per_atom": -3.771, "bulk_modulus_gpa": 126.736, "shear_modulus_gpa": 60.625, "failures": [], "structure_from_the_learned_potential": {"cubic_cell_side_angstrom": 11.028, "positions_angstrom": {"Hf": [[10.381, 3.923, 1.083], [1.595, 10.502, 3.97], [3.892, 1.028, 5.206], [10.067, 8.433, 4.986], [8.998, 0.84, 10.58], [3.781, 9.472, 1.852], [3.311, 4.242, 7.098], [5.669, 10.07, 10.044], [9.021, 5.528, 3.625], [10.189, 0.108, 7.473], [7.007, 5.519, 6.353], [2.628, 4.516, 0.019], [3.261, 7.674, 9.993], [9.443, 3.059, 7.371], [6.68, 7.711, 4.052], [8.171, 8.587, 8.514], [1.518, 1.43, 0.892], [7.292, 10.919, 5.962], [0.255, 5.338, 5.914]], "O": [[10.771, 0.35, 0.6], [0.689, 2.787, 2.301], [4.189, 5.921, 10.886], [5.135, 6.399, 3.358], [7.16, 4.94, 4.442], [9.146, 3.643, 2.853], [3.238, 2.725, 1.049], [3.946, 9.573, 9.025], [7.291, 8.742, 10.281], [8.96, 9.637, 6.597], [5.578, 0.885, 6.39], [9.969, 1.787, 8.912], [2.139, 10.867, 1.988], [5.471, 7.056, 5.654], [4.764, 1.046, 9.374], [10.332, 5.812, 1.896], [7.618, 3.864, 7.417], [5.283, 4.655, 7.046], [1.086, 3.928, 4.852], [1.739, 5.407, 7.324], [8.504, 10.618, 1.261], [3.078, 10.417, 6.462], [10.486, 8.639, 0.982], [0.08, 7.519, 6.678], [1.964, 1.382, 4.459], [3.789, 10.527, 3.806], [4.992, 10.831, 0.861], [8.845, 2.71, 0.371], [10.718, 6.528, 4.33], [1.607, 6.249, 10.6], [8.745, 9.311, 3.568], [7.271, 6.854, 7.861], [10.38, 4.741, 7.724], [6.473, 4.238, 1.528], [10.54, 1.714, 6.294], [9.355, 5.058, 10.717], [0.901, 3.411, 10.858], [2.812, 7.919, 5.951], [2.351, 5.21, 1.942], [7.802, 6.792, 2.448], [6.292, 9.455, 5.038], [8.168, 1.184, 7.267], [9.574, 4.238, 5.402], [3.207, 2.282, 6.831], [0.92, 10.449, 8.104], [9.477, 10.285, 9.242], [4.761, 8.421, 0.169], [3.292, 5.191, 5.022], [2.976, 7.927, 3.134], [6.374, 3.459, 9.942], [10.787, 0.298, 3.324], [0.315, 8.864, 3.37], [7.031, 5.994, 10.707], [3.516, 4.105, 9.122], [8.344, 7.072, 5.196], [6.531, 1.609, 1.936], [5.77, 8.741, 2.503], [2.248, 8.679, 0.563], [1.614, 8.144, 8.749], [1.976, 0.497, 10.282], [4.305, 7.08, 8.381], [0.421, 9.883, 5.706], [6.529, 9.796, 7.959], [9.745, 7.662, 9.429], [7.083, 0.696, 10.076], [7.628, 1.008, 4.364], [4.581, 2.557, 4.085]], "Ti": [[7.563, 4.207, 0.089], [10.003, 10.031, 2.215], [3.798, 6.822, 4.551], [1.517, 8.814, 6.939]], "Y": [[2.68, 3.6, 3.388], [6.336, 2.013, 8.194], [10.633, 2.384, 4.193], [0.263, 6.276, 8.907], [4.744, 8.791, 6.976], [2.914, 0.579, 8.357], [6.737, 2.973, 3.491], [8.905, 7.145, 0.391], [5.535, 5.509, 9.132], [1.163, 7.177, 1.973], [5.229, 1.984, 0.355], [6.861, 10.692, 2.65], [5.678, 6.647, 1.303], [0.572, 9.698, 10.266]]}}, "structure_relaxed_by_dft": {"cubic_cell_side_angstrom": 10.985, "positions_angstrom": {"Hf": [[10.351, 3.909, 1.069], [1.617, 10.445, 4.009], [3.893, 1.047, 5.168], [10.011, 8.406, 4.964], [8.954, 0.821, 10.556], [3.764, 9.443, 1.838], [3.298, 4.233, 7.069], [5.642, 10.037, 9.996], [9.001, 5.512, 3.599], [10.148, 0.097, 7.435], [7.02, 5.48, 6.321], [2.631, 4.491, 0.02], [3.247, 7.637, 9.946], [9.41, 3.031, 7.363], [6.644, 7.65, 4.032], [8.143, 8.556, 8.482], [1.526, 1.413, 0.903], [7.255, 10.847, 5.963], [0.245, 5.337, 5.9]], "O": [[10.728, 0.341, 0.615], [0.679, 2.768, 2.288], [4.184, 5.894, 10.833], [5.1, 6.351, 3.337], [7.111, 4.963, 4.391], [9.104, 3.623, 2.832], [3.236, 2.714, 1.065], [3.916, 9.54, 8.96], [7.268, 8.711, 10.253], [8.904, 9.574, 6.583], [5.523, 0.82, 6.397], [9.945, 1.775, 8.888], [2.121, 10.81, 2.008], [5.438, 7.01, 5.638], [4.735, 1.039, 9.342], [10.29, 5.791, 1.881], [7.583, 3.833, 7.398], [5.271, 4.622, 7.002], [1.049, 3.917, 4.831], [1.72, 5.39, 7.313], [8.464, 10.568, 1.261], [2.99, 10.363, 6.365], [10.463, 8.603, 0.994], [0.058, 7.493, 6.653], [1.97, 1.391, 4.429], [3.828, 10.507, 3.774], [4.97, 10.801, 0.858], [8.824, 2.708, 0.35], [10.693, 6.52, 4.291], [1.607, 6.225, 10.574], [8.71, 9.282, 3.562], [7.258, 6.813, 7.834], [10.328, 4.72, 7.7], [6.447, 4.225, 1.503], [10.502, 1.706, 6.269], [9.353, 5.061, 10.64], [0.907, 3.386, 10.806], [2.782, 7.871, 5.913], [2.343, 5.196, 1.944], [7.775, 6.77, 2.429], [6.262, 9.399, 5.012], [8.134, 1.173, 7.247], [9.493, 4.267, 5.386], [3.202, 2.273, 6.795], [0.913, 10.395, 8.087], [9.423, 10.255, 9.207], [4.748, 8.396, 0.15], [3.266, 5.151, 5.018], [2.971, 7.917, 3.12], [6.36, 3.454, 9.895], [10.755, 0.296, 3.338], [0.338, 8.846, 3.378], [7.021, 5.984, 10.655], [3.51, 4.078, 9.094], [8.318, 7.04, 5.177], [6.543, 1.599, 1.924], [5.742, 8.691, 2.484], [2.245, 8.656, 0.544], [1.609, 8.096, 8.706], [1.976, 0.481, 10.248], [4.291, 7.054, 8.326], [0.366, 9.874, 5.707], [6.502, 9.759, 7.933], [9.731, 7.675, 9.401], [7.04, 0.703, 10.044], [7.588, 1.013, 4.378], [4.591, 2.57, 4.074]], "Ti": [[7.548, 4.204, 0.075], [9.988, 10.013, 2.208], [3.778, 6.78, 4.536], [1.497, 8.78, 6.917]], "Y": [[2.663, 3.578, 3.379], [6.286, 2.017, 8.146], [10.574, 2.364, 4.176], [0.238, 6.228, 8.901], [4.716, 8.764, 6.925], [2.897, 0.571, 8.317], [6.742, 2.97, 3.472], [8.87, 7.145, 0.395], [5.534, 5.49, 9.077], [1.156, 7.158, 1.97], [5.229, 1.984, 0.355], [6.826, 10.64, 2.669], [5.658, 6.632, 1.287], [0.564, 9.641, 10.227]]}}, "run_times": ["melt and quench on the learned potential PET-MAD-S 1.6 (with VASP's single points, to correct its pressure), 6 runs (96 to 104 atoms): 5,627 to 7,060 s each on 4 vCPUs (AMD EPYC).", "r²SCAN+rVV10 relaxation in VASP, 6 runs (96 to 104 atoms): 358 to 845 s each on 16 vCPUs (AMD EPYC, Intel Xeon).", "r²SCAN response to a field in VASP, 4 runs (96 to 104 atoms): 950 to 2,027 s each on 16 vCPUs (AMD EPYC, Intel Xeon).", "r²SCAN+rVV10 force constants in VASP, 4 runs (96 to 104 atoms): 537 to 945 s each on 16 vCPUs (AMD EPYC).", "r²SCAN+rVV10 elastic constants in VASP, 6 runs (96 to 104 atoms): 894 to 3,186 s each on 16 vCPUs (AMD EPYC, Intel Xeon).", "HSE06 levels in VASP, 4 runs (96 to 104 atoms): 209 to 421 s each on 16 vCPUs (AMD EPYC).", "r²SCAN optical spectrum in VASP, 4 runs (96 to 104 atoms): 659 to 1,047 s each on 16 vCPUs (AMD EPYC, Intel Xeon)."]}